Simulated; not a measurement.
{"formula": "Ba3Br2F4", "space_group": "I4/mmm", "property": "relaxed structure and formation energy", "method": {"name": "r²SCAN", "program": "dft", "known_error": "On oxides and halides in our tests, it missed measured formation enthalpies by 0.07 eV per atom and volumes by 1% on average. Its competing phases and elements may have used any of our builds. Put on one zero, their energies agreed within 0.13 meV per atom in nine of ten, but about one magnetic run in fifty ended in another state."}, "notes": ["A learned potential took the relaxation's first steps, and DFT finished it. No distortion of lower symmetry was looked for, except any that an order of spins or orbitals brings, so the crystal may be unstable against one.", "The hull is built from a list of measured and predicted phases of these elements, in the same method. Most of those were relaxed by a learned potential and then loosely by DFT, which in a few left the potential's cell as it was.", "A label such as Ba1 counts that element's sites, in the structure's order.", "The formation energy is relative to bcc Ba, solid Br₂ and F₂ molecules.", "Our list of phases has no other structure of this formula, so none was compared.", "The gap of a halide in r²SCAN is typically 25 to 35% too narrow, by our tests."], "values": {"formation_energy_eV_per_atom": -3.684, "energy_above_hull_meV_per_atom": 5, "cohesive_energy_eV_per_atom": 5.05, "band_gap_eV": 5.55, "gap_is_direct": true, "least_direct_gap_eV": 5.55, "density_g_per_cm3": 5.07, "volume_Å3_per_atom": 23.57, "magnetic_order": "none", "dimensions_of_bonding": 3, "is_polar": false, "nearest_neighbours_Å": {"Ba–F": 2.68, "Ba–Br": 3.38}, "neighbours": {"Ba1": "8 F at 2.69 Å [BaF₈ cube]", "Ba2": "4 F at 2.68 Å and 5 Br (4 at 3.38 and 1 at 3.47 Å)", "Br": "5 Ba (4 at 3.38 and 1 at 3.47 Å)", "F": "4 Ba (2 at 2.68 and 2 at 2.69 Å)"}, "lowest_mixture_of_other_formulas": [{"formula": "BaBrF", "space_group": "P4/nmm", "share_of_atoms": 0.667, "formation_energy_eV_per_atom": -3.441, "structure_is_from": "the Materials Project"}, {"formula": "BaF2", "space_group": "Fm-3m", "share_of_atoms": 0.333, "formation_energy_eV_per_atom": -4.183, "structure_is_from": "the Materials Project"}], "energy_above_that_mixture_meV_per_atom": 5}, "structure": {"cell": {"a": 4.458, "c": 21.348}, "sites": [["Ba", "2a", 0, 0, 0], ["Ba", "4e", 0, 0, 0.3599], ["Br", "4e", 0, 0, 0.1973], ["F", "8g", 0, 0.5, 0.0705]], "relaxed_in": "r²SCAN", "before_relaxation": {"source": "a calculated one, made by putting other elements into a structure from the Materials Project or the Crystallography Open Database and relaxing it with the learned potential PET-OMat", "space_group": "I4/mmm", "cell": {"a": 4.491, "c": 21.907}, "sites": [["Ba", "2a", 0, 0, 0], ["Ba", "4e", 0, 0, 0.3599], ["Br", "4e", 0, 0, 0.1979], ["F", "8g", 0, 0.5, 0.0705]]}}, "notes_on_the_results": {"notes": ["Through its 8 F, Ba1 shares edges with 12 Ba. Through its 5 Br and 4 F, Ba2 shares faces with 4 Ba, edges with 8 Ba, and corners with 4 Ba.", "No moments survive from a start with parallel spins.", "The band gap is direct, at the zone-boundary point k = (0, 0, 1). The valence bands are as high at Γ, to within 0.01 eV. Here k is in the reciprocal axes of the conventional cell."]}, "run_times": {"relaxation_and_ground_state": ["r²SCAN single point, 2 runs (9 atoms): 9 s (243 k-points) and 15 s (75 k-points, spin-polarised) on 4 vCPUs.", "r²SCAN relaxation (9 atoms, 75 k-points, 4 steps): 9 s on 4 vCPUs (Intel Xeon).", "r²SCAN single point with band energies, 2 runs (9 atoms, 75 k-points): 10 s (bands at 13 k-points) and 12 s (bands at 50 k-points) on 4 vCPUs.", "Together these used 3.7 vCPU-minutes."]}}